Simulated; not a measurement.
{"formula": "Ni2Pt", "space_group": "C2/m", "property": "plasma frequency and Fermi velocity", "method": {"name": "r²SCAN", "program": "The DFT code and BoltzTraP2 26.3.1", "known_error": "In our tests on 28 metals, its plasma frequencies missed the measured ones by 13% in the median and were mostly too high, most of all in the magnets Fe and FeSn, at 1.7 and 2.6 times the measured."}, "notes": ["BoltzTraP2 interpolated the bands from 2769 irreducible k-points. The sums over the Fermi surface are at 300 K, without spin–orbit coupling. The plasma frequency is Drude's, unscreened. All electrons are taken to have one mean free path λ, which isn't calculated. Correlations that make electrons heavier are left out.", "These are the figures of the magnetic order that is given, and can change much with that order.", "The remaining notes are on the crystal's structure and ground state.", "r²SCAN can give a metal moments that are too large, or that the real one lacks, and can choose the wrong order."], "structure": {"cell": {"a": 7.273, "b": 7.377, "c": 5.837, "beta": 108.65}, "sites": [["Ni", "4i", 0.0758, 0, 0.3348], ["Ni", "4i", 0.2492, 0, -0.0044], ["Ni", "8j", 0.1639, 0.2491, 0.663], ["Pt", "4g", 0, 0.2398, 0], ["Pt", "4i", 0.4056, 0, 0.658]], "relaxed_in": "r²SCAN", "starting_structure": "a calculated one from the Alexandria database"}, "values": {"plasma_frequency_eV": 4.68, "rms_fermi_velocity_1e5_m_per_s": 3.18, "resistivity_times_mean_free_path_1e-16_ohm_m2": 9.42, "lowest_plasma_frequency_eV": 4.47, "highest_plasma_frequency_eV": 5.06, "resistivity_times_mean_free_path_along_best_axis_1e-16_ohm_m2": 8.26, "resistivity_times_mean_free_path_along_worst_axis_1e-16_ohm_m2": 10.5, "spin_polarisation_of_current_percent": 33}, "ground_state": {"method": "r²SCAN", "program": "dft", "energy_above_hull_meV_per_atom": 19, "magnetic_order": "ferromagnetic"}, "notes_on_the_results": {"notes": ["The plasma frequency is 5.06 eV at 2° from a, 4.50 along b and 4.47 at 2° from the normal to the ab plane, with a root mean square of 4.68.", "The resistivity times λ is 8.26 × 10⁻¹⁶ Ω m² at 7° from a, 9.81 along b and 10.5 at 7° from the normal to the ab plane, with a harmonic mean of 9.42.", "The mean plasma frequency is 3.82 eV for the majority spin and 2.72 eV for the minority spin, which add in squares. In these sums the two spins have 0.14 and 0.89 states per eV and atom, with root-mean-square velocities of 7.14 and 1.98 × 10⁵ m/s. With one relaxation time, the current's spin polarisation is 33%, in favour of the majority spin.", "The remaining notes are on the crystal's structure and ground state.", "Another structure of this formula, one from Alexandria in space group Cmcm, lies 12 meV per atom below the crystal."]}, "run_times": {"this_property": ["r²SCAN single point with band energies, 19 runs (12 atoms, 640 k-points, spin-polarised): from 31 s (bands at 308 k-points) to 4.4 min (bands at 320 k-points) on 16 vCPUs, summing to 27 min.", "BoltzTraP2, band interpolation and Boltzmann transport, 4 runs (12 atoms, 22 bands): from 27 s (358 irreducible k-points) to 62 s (2,769 irreducible k-points) on 4 vCPUs (Intel Xeon), summing to 2.7 min.", "Together these used 7.4 vCPU-hours."]}}